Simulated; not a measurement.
{"formula": "Ca4RhIr", "space_group": "C2/c", "property": "electric field gradients and quadrupole couplings", "method": {"name": "r²SCAN", "program": "dft", "known_error": "These runs use's own PAW data, which differ from the ground state's."}, "notes": ["The gradients are for atoms at rest. Vzz is the tensor's principal value of largest size. A coupling is the size of eQVzz/h, for the isotope's tabulated quadrupole moment Q (Stone, IAEA, INDC(NDS)-0833, 2021). A site's number counts its element's sites in the structure's order.", "Spin–orbit coupling is left out, which can move the gradients at and beside Ir. In our tests it moved some heavy elements' by next to nothing, and Bi's in Bi₂Se₃ by over half."], "caution": "Some of these results are doubtful; see the notes after them.", "values": {"sites": {"Ca1": {"Vzz_1e21_V_per_m2": 1.96, "asymmetry": 0.61, "isotope": "43Ca", "quadrupole_coupling_size_MHz": 1.93, "highest_NQR_line_MHz": 0.397}, "Ca2": {"Vzz_1e21_V_per_m2": -2.26, "asymmetry": 1.0, "isotope": "43Ca", "quadrupole_coupling_size_MHz": 2.23, "highest_NQR_line_MHz": 0.427}, "Rh": {"Vzz_1e21_V_per_m2": -8.36, "asymmetry": 0.23}, "Ir": {"Vzz_1e21_V_per_m2": -6.17, "asymmetry": 0.62, "Vzz_axis": "at 66° to its shortest bond (to Ca)", "isotope": "191Ir", "quadrupole_coupling_size_MHz": 122, "highest_NQR_line_MHz": 64.7}}}, "structure": {"cell": {"a": 9.063, "b": 13.144, "c": 6.295, "beta": 123.58}, "sites": [["Ca", "8f", 0.1304, 0.1795, 0.0934], ["Ca", "8f", 0.194, 0.4436, 0.2598], ["Rh", "4e", 0, 0.0047, 0.25], ["Ir", "4e", 0, 0.6374, 0.25]], "relaxed_in": "r²SCAN", "starting_structure": "a calculated one from the Alexandria database"}, "ground_state": {"method": "r²SCAN", "program": "dft", "energy_above_hull_meV_per_atom": 20, "magnetic_order": "none"}, "notes_on_the_results": {"notes": ["By Löwdin's projections in the DFT code, Ir's d orbitals hold 8.45 electrons, and dxy + dx²−y² − (dxz + dyz)/2 − dz² is +0.02, with z along the axis of Vzz. These counts move charge from anions to cations, so they compare only between sites with like neighbours, and to about 0.03 electron. A positive imbalance makes Vzz more positive, but uneven p orbitals, which aren't counted, often outweigh it.", "The gradient at Ir is less sure than the known error says.", "At Ca1, Ca2 and Rh, a coarser mesh of k-points may change the gradient by up to a quarter, or by 0.04 × 10²¹ V/m² where it is small.", "Where the asymmetry is near 1, Vzz's sign and axis say little."]}, "run_times": {"this_property": ["r²SCAN single point with electric field gradients (12 atoms, 640 k-points): 2.2 min on 4 vCPUs (Intel Xeon).", "r²SCAN single point with electric field gradients on a coarser k-mesh as a check (12 atoms, 320 k-points): 60 s on 4 vCPUs (Intel Xeon).", "r²SCAN single point (12 atoms, 320 k-points): 22 s on 16 vCPUs (AMD EPYC).", "Together these used 19 vCPU-minutes."]}}